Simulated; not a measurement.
{"formula": "SiO2", "space_group": "P4_12_12", "property": "Bader charges", "method": {"name": "r²SCAN, with Bader's analysis of the density", "program": "our DFT code", "known_error": "In our tests on over 100 crystals, our DFT code's and VASP's mean charges of an element differed by 0.01 e in the median, and by about 0.3 e at most, in perchlorates, where our DFT code's match a calculation with all the electrons."}, "notes": ["A Bader charge is not an oxidation state: in a salt it's usually smaller, and in an alloy it also counts how the atoms share the space.", "Our own script averages the atoms' charges, and gives any maximum of the density on a bond between two like atoms of a non-metal or metalloid to those atoms.", "The remaining notes are on the crystal's structure and ground state.", "A real form can lie above another if it is made at high pressure or temperature. DFT can also misrank two forms, as r²SCAN puts rutile above anatase, and hcp Co above bcc.", "The gap in r²SCAN is typically 20 to 30% too narrow, by our tests."], "caution": "The crystal's structure or ground state is in some doubt; see the notes after the results.", "structure": {"cell": {"a": 4.984, "c": 6.926}, "sites": [["Si", "4a", 0.1982, 0.1982, 0], ["O", "8b", 0.1081, 0.7616, 0.4309]], "relaxed_in": "r²SCAN", "starting_structure": "a measured one from the Crystallography Open Database"}, "values": {"mean_charges_e": {"Si": 3.37, "O": -1.68}, "mean_basin_volumes_Å3": {"Si": 2.7, "O": 19.1}}, "ground_state": {"method": "r²SCAN", "program": "our DFT code", "energy_above_hull_meV_per_atom": 7, "magnetic_order": "none"}, "notes_on_the_results": {"notes": ["The basins leave out 5% of the cell, where the density is under 0.001 electrons per bohr³.", "The remaining notes are on the crystal's structure and ground state.", "The crystal lies 7 meV per atom above another structure of this formula, a measured one (COD 9005017) in space group P3_221."]}, "run_times": {"this_property": ["Our DFT code, r²SCAN single point with Bader charges (12 atoms, 216 k-points): 17 s on 4 vCPUs (AMD EPYC)."]}}